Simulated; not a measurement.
{"formula": "Y2Rh2Zn", "space_group": "C2/c", "property": "relaxed structure and formation energy", "method": {"name": "r²SCAN", "program": "dft", "known_error": "On alloys and other crystals with few anions or none in our tests, it missed measured formation enthalpies by 0.05 eV per atom and volumes by 1.5% on average. Its competing phases and elements may have used any of our builds. Put on one zero, their energies agreed within 0.13 meV per atom in nine of ten, but about one magnetic run in fifty ended in another state."}, "notes": ["A learned potential took the relaxation's first steps, and DFT finished it. No distortion of lower symmetry was looked for, except any that an order of spins or orbitals brings, so the crystal may be unstable against one.", "The hull is built from a list of measured and predicted phases of these elements, in the same method. Most of those were relaxed by a learned potential and then loosely by DFT, which in a few left the potential's cell as it was.", "In our tests the cohesive energies of 22 transition metals missed by 0.4 eV per atom on average, and a compound carries its elements' errors in proportion.", "The states at the Fermi level are averaged over about 0.1 eV.", "The formation energy is relative to hcp Y (ferromagnetic in r²SCAN, unlike the real metal; the moments lower that metal by about 40 meV per Y atom), fcc Rh and hcp Zn."], "structure": {"cell": {"a": 10.117, "b": 5.35, "c": 7.659, "beta": 106.41}, "sites": [["Y", "8f", 0.1458, 0.1493, 0.149], ["Rh", "8f", 0.1329, 0.3551, 0.5109], ["Zn", "4e", 0, 0.6448, 0.25]], "relaxed_in": "r²SCAN", "before_relaxation": {"source": "a calculated one from the Alexandria database", "space_group": "C2/c", "cell": {"a": 10.18, "b": 5.39, "c": 7.71, "beta": 106.34}, "sites": [["Y", "8f", 0.1459, 0.1489, 0.149], ["Rh", "8f", 0.1333, 0.3551, 0.5102], ["Zn", "4e", 0, 0.6493, 0.25]]}}, "values": {"formation_energy_eV_per_atom": -0.785, "energy_above_hull_meV_per_atom": 31, "cohesive_energy_eV_per_atom": 4.9, "band_gap_eV": 0.0, "states_at_fermi_level_per_eV_per_atom": 0.51, "unenhanced_sommerfeld_coefficient_mJ_per_K2_per_mol_of_atoms": 1.21, "density_g_per_cm3": 7.5, "volume_Å3_per_atom": 19.88, "magnetic_order": "none", "dimensions_of_bonding": 3, "is_polar": false, "nearest_neighbours_Å": {"Rh–Zn": 2.56, "Y–Rh": 2.84}, "neighbours": {"Y": "6 Rh at 2.84 to 3.25 Å, 4 Zn at 3.19 to 3.45 Å and 5 Y at 3.49 to 3.70 Å", "Rh": "2 Zn at 2.56 and 2.59 Å, 2 Rh at 2.67 and 3.07 Å and 6 Y at 2.84 to 3.25 Å", "Zn": "4 Rh (2 at 2.56 and 2 at 2.59 Å) and 8 Y at 3.19 to 3.45 Å [distorted icosahedron]"}, "lowest_mixture_of_other_formulas": [{"formula": "YRhZn", "space_group": "Pnma", "share_of_atoms": 0.6, "formation_energy_eV_per_atom": -0.753, "structure_is_from": "the Materials Project"}, {"formula": "YRh", "space_group": "Pm-3m", "share_of_atoms": 0.4, "formation_energy_eV_per_atom": -0.874, "structure_is_from": "the Materials Project"}], "energy_above_that_mixture_meV_per_atom": 17}, "notes_on_the_results": {"notes": ["The crystal lies 31 meV per atom above another structure of this formula, one from OQMD in space group Immm. That structure has a formation energy of −0.816 eV per atom and 19.8 Å³ per atom, and is listed with 5 atoms in its primitive cell. On its own mesh of k-points, that structure's gap is zero in r²SCAN.", "No lower state came from starting with parallel or opposed spins."]}, "run_times": {"relaxation_and_ground_state": ["The learned potential PET-MAD, first guess at the structure, which DFT may not use (10 atoms): 9 s on 4 vCPUs (Intel Xeon).", "r²SCAN single point, 3 runs (10 atoms): from 8 s (192 k-points, light settings) to 10 s (64 k-points, spin-polarised) on 4 vCPUs (AMD EPYC), summing to 27 s.", "r²SCAN single point, 9 runs: from 5 s to 18 s (both of those: 10 atoms, 192 k-points, spin-polarised, light settings) on 16 vCPUs, summing to 1.9 min.", "r²SCAN relaxation (10 atoms, 200 k-points, 7 steps): 13 s on 16 vCPUs (Intel Xeon).", "r²SCAN single point with band energies (10 atoms, 240 k-points, bands at 320 k-points): 26 s on 16 vCPUs (Intel Xeon).", "Together these used 42 vCPU-minutes."]}}